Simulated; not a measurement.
{"formula": "SrCo2Si2", "space_group": "Fddd", "property": "band gap", "method": {"name": "HSE06, without phonons or spin–orbit coupling", "program": "dft", "known_error": "In our tests HSE06 closed several narrow gaps, of up to 0.3 eV, and an optical one of 0.75 eV. A zero can also be false where the real crystal has a lower symmetry."}, "notes": ["The remaining notes are on the crystal's structure and ground state.", "r²SCAN puts the magnetic metals Cr, Fe and Co too low in energy beside many of their compounds, so one that has been made can seem unstable, most of all where that element is among its competing phases."], "caution": "The crystal's structure or ground state is in some doubt; see the notes after the results.", "values": {"band_gap_eV": 0.0, "sizes_of_the_largest_moments_within_atomic_spheres_μB": {"Co": 1.06}}, "structure": {"origin_choice": 2, "cell": {"a": 5.887, "b": 9.882, "c": 11.672}, "sites": [["Sr", "8a", 0.125, 0.125, 0.125], ["Co", "16g", 0.125, 0.125, 0.506], ["Si", "16f", 0.125, 0.4461, 0.125]], "relaxed_in": "r²SCAN", "starting_structure": "a calculated one from the Alexandria database"}, "ground_state": {"method": "r²SCAN", "program": "dft", "energy_above_hull_meV_per_atom": 20, "band_gap_eV": 0.0, "magnetic_order": "antiferromagnetic"}, "notes_on_the_results": {"notes": ["The remaining notes are on the crystal's structure and ground state.", "The crystal lies 20 meV per atom above another structure of this formula, one from the Materials Project in space group I4/mmm.", "DFT often gives a metal weak moments that the real one lacks, so this one's may not be real."]}, "run_times": {"this_property": ["HSE06 single point with band energies (10 atoms, 5×5×5 k-mesh, bands at 10 k-points, spin-polarised): 63 s on 16 vCPUs (AMD EPYC).", "HSE06 single point (10 atoms, 5×5×5 k-mesh, spin-polarised): 54 s on 16 vCPUs (AMD EPYC).", "Together these used 31 vCPU-minutes."]}}